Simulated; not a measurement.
{"material": "amorphous SiO₂/largely crystalline HfO₂ with an oxide layer of 50% Lu and 50% Sr", "family": "dipole layers between amorphous silica and largely crystalline hafnia", "design": {"dopant": "Sr", "codopant": "Lu", "share": 50}, "added_cations_1e14_per_cm2": {"Lu": 3.63, "Sr": 3.63}, "method": "Learned potentials made this structure. NEP89 quenched the two films, and PET-MAD relaxed them, and then, with every mass set to 25 u, melted the middle of the stack at 5000 K, held it at 3200 K for 4.5 ps, cooled it to 1400 K in 9 ps and then to 100 K, and relaxed it. r²SCAN at 500 eV (PAW, Γ point, dipole correction) then relaxed it for up to 12 steps, towards 0.12 eV/Å. Atoms tagged 0 stayed where the potentials put them, and those tagged 2 moved as one body. The undoped stacks' and crystalline oxides' values were calculated beforehand in the DFT code, with the same PAW files. A threshold shift is the vacuum step of a blank, which is the same stack with a layer of HfO₂, less this stack's.", "check_against_measurements": "This method missed its check: for six elements, differences between mean shifts were 0.32 V off, where 0.25 was allowed and predicting no change gives 0.44. That supports a large change's direction, and not its size. The other quantities are unchecked. No measured shift was compared for Lu. Measured with Sr alone, in other stacks: the most negative of five caps of unknown dose (Kirsch et al., Applied Physics Letters, 2008), whose shifts were 0.25 to 0.6 V in size (Sivasubramani et al., VLSI Symposium 2007).", "limits": "There is no silicon channel, gate metal or fixed charge, and the layer was put at the interface by hand. The potentials have no explicit long-range electrostatics. PET-MAD's energies favour large dipoles more than r²SCAN's do, so it probably exaggerates differences between layers. The slab's free faces can set its gap. The melt's height is fixed by an assumed volume for each oxide, which the added thickness mostly repeats.", "note": "This is one small glass. Its step scatters from glass to glass by 0.6 to 1.2 V, depending on the layer, so only the mean of many is a prediction. A state's shares are as the DFT code divides it among the atoms, and another division would give other shares.", "zero_of_the_shifts": "The blank only adds HfO₂ to HfO₂, which should shift nothing, yet its vacuum step lies 0.26 ± 0.05 V from that of the stack with no layer, for an unknown cause. So the zero of these shifts is unsure by about that much, and those from the blank were mostly more negative than the measured ones.", "threshold_shift_of_all_cells_V": {"mean": -0.801, "standard_error": 0.08, "cells": 128, "mean_from_the_stack_with_no_layer": -0.537}, "r2SCAN": {"vacuum_step_hafnia_less_silica_eV": -1.495, "slab_gap_eV": 4.011, "highest_filled_state_shares": {"O": 0.92, "Si": 0.03, "Hf": 0.01, "Sr": 0.01, "Lu": 0.03}, "lowest_empty_state_shares": {"O": 0.42, "Si": 0.0, "Hf": 0.56, "Sr": 0.02, "Lu": 0.0}, "threshold_shift_V": 0.206, "largest_force_left_eV_per_angstrom": 0.085, "dopants": {"Lu": {"effective_coordination_number": 5.12, "oxygen_bond_angstrom": 2.186, "share_of_its_oxygens_on_Si": 0.32, "share_of_its_oxygens_on_Hf": 0.68}, "Sr": {"effective_coordination_number": 5.39, "oxygen_bond_angstrom": 2.571, "share_of_its_oxygens_on_Si": 0.43, "share_of_its_oxygens_on_Hf": 0.62}}, "Si_O_Si_bridges": 44, "oxygens_on_one_Si": 8, "O_O_bonds": 0}, "structure_from_the_learned_potentials": {"cell_angstrom": [10.5, 10.5, 29.0], "elements": "O O O Si O Si Si Si Si O O O Si O O Si O O Si O Si O O Si O Si O Si O Si O O O O O Si O O Si O Si O O O O O O Si O O O O O O O Si O Si Si Si Si O Si O O O O O Si O O O O Hf O Hf Hf O O O O O O O O O Hf Hf O O O Hf O Hf O O O O Hf O Hf O O O Hf O Hf Hf O O O O Hf Hf Hf O Hf Hf O Hf O O O Hf Hf Hf O O O Hf O Hf O O O O O O O O Hf O O O Sr Sr O Lu O O O O O O Lu Sr O Sr O Lu O Lu", "tags": "101001111001011111000011000010001111110101010010000100011110101101010100221221221222211121211122222122112111212212211112111122121221112121111222111111111111111111", "positions_angstrom": [[2.311, 5.479, 10.386], [8.64, 5.703, 7.522], [2.483, 9.818, 8.931], [5.654, 4.928, 6.712], [6.681, 10.021, 8.822], [5.998, 0.947, 9.087], [3.402, 4.718, 11.374], [3.139, 8.564, 12.245], [1.446, 4.742, 9.213], [6.353, 4.644, 8.159], [8.553, 8.902, 7.404], [3.18, 3.194, 10.796], [1.719, 0.686, 8.503], [6.426, 10.401, 14.496], [9.045, 7.876, 12.545], [8.328, 0.81, 10.646], [4.708, 0.782, 10.043], [7.682, 2.199, 14.112], [2.967, 1.622, 5.934], [2.766, 3.223, 5.623], [8.082, 9.222, 8.901], [2.188, 3.916, 7.992], [8.206, 8.003, 9.919], [2.06, 2.078, 11.257], [8.873, 7.211, 5.375], [7.969, 4.474, 8.369], [9.904, 9.843, 5.363], [2.728, 4.519, 6.577], [8.452, 2.459, 17.273], [0.227, 0.651, 5.904], [0.451, 7.987, 6.745], [4.494, 1.259, 5.441], [5.245, 2.274, 14.973], [9.067, 10.43, 9.502], [8.298, 4.348, 9.923], [2.979, 8.35, 9.366], [1.429, 1.448, 9.892], [4.422, 9.568, 12.081], [8.563, 2.838, 5.981], [3.019, 1.042, 12.068], [8.208, 5.837, 5.951], [7.109, 1.678, 10.009], [2.876, 1.287, 7.528], [5.62, 1.436, 12.469], [8.455, 3.114, 7.595], [5.592, 3.574, 5.847], [2.916, 4.789, 12.88], [9.53, 8.482, 6.191], [0.432, 0.506, 7.52], [6.58, 5.996, 5.904], [1.726, 0.815, 5.242], [2.231, 8.337, 10.878], [4.114, 5.325, 6.838], [0.811, 6.047, 8.531], [7.326, 1.817, 5.566], [7.928, 8.298, 11.513], [4.487, 7.822, 9.821], [4.513, 0.612, 11.645], [5.041, 6.987, 11.154], [1.43, 6.865, 7.279], [6.228, 1.418, 13.99], [1.761, 5.754, 6.128], [9.466, 3.686, 10.831], [0.308, 3.828, 9.913], [8.563, 4.352, 5.296], [3.984, 7.194, 12.377], [5.712, 1.647, 7.68], [6.482, 7.546, 11.651], [5.797, 2.002, 6.109], [7.873, 10.065, 11.695], [2.737, 7.598, 7.909], [9.898, 2.016, 5.6], [8.165, 3.128, 21.945], [9.638, 10.127, 23.329], [2.183, 8.775, 13.518], [9.64, 3.127, 23.329], [1.801, 8.377, 22.226], [6.85, 8.414, 20.177], [0.434, 4.875, 23.697], [2.914, 6.627, 21.942], [6.156, 3.384, 18.047], [5.635, 6.629, 21.748], [8.493, 1.378, 23.758], [3.242, 4.877, 23.756], [8.163, 6.63, 21.946], [0.782, 3.088, 17.606], [7.741, 3.046, 19.189], [7.678, 6.47, 16.542], [0.434, 8.378, 23.7], [9.558, 4.425, 12.233], [5.634, 10.128, 21.748], [2.972, 9.754, 18.464], [4.224, 5.739, 18.988], [0.74, 5.184, 16.323], [0.388, 3.126, 21.741], [5.682, 1.377, 23.705], [2.916, 3.128, 21.941], [8.494, 8.38, 23.758], [4.388, 3.126, 23.332], [0.549, 4.054, 14.727], [7.052, 1.379, 22.233], [3.241, 1.378, 23.755], [0.58, 6.236, 18.449], [2.688, 7.52, 17.49], [7.053, 4.878, 22.232], [1.052, 2.44, 12.433], [2.443, 6.692, 19.255], [9.584, 6.506, 19.709], [0.385, 10.126, 21.742], [6.812, 4.856, 20.151], [0.386, 6.628, 21.743], [8.495, 4.88, 23.757], [2.532, 8.284, 15.489], [7.05, 8.379, 22.235], [1.803, 4.876, 22.226], [1.567, 1.39, 20.136], [0.59, 3.162, 19.641], [0.016, 10.196, 19.736], [9.417, 4.294, 19.676], [4.385, 10.127, 23.332], [7.711, 8.164, 15.615], [6.294, 5.225, 15.779], [1.895, 4.719, 20.095], [6.031, 6.714, 19.465], [1.802, 1.378, 22.226], [9.639, 6.628, 23.329], [1.799, 8.569, 19.98], [5.683, 4.877, 23.702], [4.267, 7.535, 15.252], [4.386, 6.626, 23.332], [5.638, 3.127, 21.747], [5.869, 10.154, 19.491], [5.91, 7.225, 17.486], [8.0, 6.496, 18.575], [3.241, 8.377, 23.754], [9.598, 1.486, 19.3], [0.434, 1.378, 23.697], [6.889, 1.438, 20.096], [3.376, 9.854, 16.498], [10.19, 1.118, 15.182], [10.203, 1.525, 17.089], [2.913, 10.128, 21.942], [8.162, 10.128, 21.945], [5.682, 8.377, 23.707], [2.842, 3.046, 14.443], [4.321, 3.193, 19.627], [0.841, 10.372, 17.904], [5.784, 9.116, 16.082], [4.403, 8.579, 19.285], [9.182, 5.228, 16.331], [1.025, 6.905, 15.315], [4.132, 0.706, 19.09], [9.574, 8.49, 19.735], [4.873, 5.363, 10.961], [9.84, 2.743, 13.643], [0.629, 6.224, 12.876], [6.503, 10.193, 17.693], [8.792, 9.704, 14.209], [2.731, 4.674, 16.391], [4.403, 5.907, 16.634], [9.196, 2.058, 11.268], [6.846, 3.226, 16.052]]}, "structure_after_r2SCAN": {"cell_angstrom": [10.5, 10.5, 29.0], "elements": "O O O Si O Si Si Si Si O O O Si O O Si O O Si O Si O O Si O Si O Si O Si O O O O O Si O O Si O Si O O O O O O Si O O O O O O O Si O Si Si Si Si O Si O O O O O Si O O O O Hf O Hf Hf O O O O O O O O O Hf Hf O O O Hf O Hf O O O O Hf O Hf O O O Hf O Hf Hf O O O O Hf Hf Hf O Hf Hf O Hf O O O Hf Hf Hf O O O Hf O Hf O O O O O O O O Hf O O O Sr Sr O Lu O O O O O O Lu Sr O Sr O Lu O Lu", "tags": "101001111001011111000011000010001111110101010010000100011110101101010100221221221222211121211122222122112111212212211112111122121221112121111222111111111111111111", "positions_angstrom": [[2.289, 5.46, 10.399], [8.64, 5.703, 7.522], [2.483, 9.82, 8.925], [5.654, 4.928, 6.712], [6.681, 10.021, 8.822], [5.99, 0.945, 9.084], [3.402, 4.703, 11.365], [3.106, 8.56, 12.208], [1.439, 4.738, 9.209], [6.353, 4.644, 8.159], [8.553, 8.902, 7.404], [3.18, 3.184, 10.778], [1.719, 0.686, 8.503], [6.41, 10.409, 14.46], [9.022, 7.868, 12.534], [8.316, 0.803, 10.637], [4.695, 0.77, 10.027], [7.647, 2.217, 14.075], [2.967, 1.622, 5.934], [2.766, 3.223, 5.623], [8.082, 9.222, 8.901], [2.188, 3.916, 7.992], [8.192, 7.997, 9.912], [2.055, 2.082, 11.25], [8.873, 7.211, 5.375], [7.969, 4.474, 8.369], [9.904, 9.843, 5.363], [2.728, 4.519, 6.577], [8.387, 2.491, 17.236], [0.227, 0.651, 5.904], [0.451, 7.987, 6.745], [4.494, 1.259, 5.441], [5.211, 2.272, 14.942], [9.07, 10.426, 9.501], [8.287, 4.346, 9.921], [2.976, 8.352, 9.353], [1.419, 1.442, 9.892], [4.391, 9.56, 12.053], [8.563, 2.838, 5.981], [3.004, 1.042, 12.062], [8.208, 5.837, 5.951], [7.101, 1.678, 10.004], [2.876, 1.287, 7.528], [5.606, 1.426, 12.439], [8.455, 3.114, 7.595], [5.592, 3.574, 5.847], [2.934, 4.765, 12.877], [9.53, 8.482, 6.191], [0.432, 0.506, 7.52], [6.58, 5.996, 5.904], [1.726, 0.815, 5.242], [2.205, 8.323, 10.845], [4.114, 5.325, 6.838], [0.811, 6.047, 8.531], [7.326, 1.817, 5.566], [7.903, 8.292, 11.503], [4.48, 7.822, 9.809], [4.492, 0.604, 11.626], [5.023, 6.979, 11.141], [1.43, 6.865, 7.279], [6.202, 1.424, 13.959], [1.761, 5.754, 6.128], [9.458, 3.678, 10.816], [0.294, 3.818, 9.891], [8.563, 4.352, 5.296], [3.943, 7.187, 12.345], [5.712, 1.647, 7.68], [6.456, 7.545, 11.647], [5.797, 2.002, 6.109], [7.852, 10.051, 11.672], [2.737, 7.598, 7.909], [9.898, 2.016, 5.6], [8.065, 3.186, 21.894], [9.538, 10.185, 23.278], [2.139, 8.788, 13.47], [9.54, 3.185, 23.278], [1.701, 8.435, 22.175], [6.772, 8.461, 20.129], [0.334, 4.933, 23.646], [2.814, 6.685, 21.891], [6.086, 3.43, 17.99], [5.535, 6.687, 21.697], [8.393, 1.436, 23.707], [3.142, 4.935, 23.705], [8.062, 6.688, 21.895], [0.69, 3.127, 17.556], [7.663, 3.09, 19.139], [7.599, 6.493, 16.489], [0.333, 8.436, 23.649], [9.544, 4.428, 12.213], [5.534, 10.185, 21.698], [2.912, 9.778, 18.384], [4.14, 5.791, 18.934], [0.668, 5.21, 16.301], [0.288, 3.184, 21.69], [5.582, 1.435, 23.654], [2.816, 3.185, 21.89], [8.394, 8.437, 23.707], [4.288, 3.184, 23.281], [0.514, 4.094, 14.689], [6.951, 1.436, 22.182], [3.141, 1.436, 23.704], [0.499, 6.279, 18.392], [2.604, 7.587, 17.45], [6.953, 4.936, 22.181], [1.043, 2.464, 12.417], [2.365, 6.742, 19.204], [9.504, 6.546, 19.654], [0.285, 10.184, 21.692], [6.731, 4.906, 20.099], [0.286, 6.686, 21.692], [8.394, 4.938, 23.706], [2.476, 8.311, 15.438], [6.949, 8.437, 22.184], [1.703, 4.934, 22.175], [1.504, 1.452, 20.086], [0.51, 3.208, 19.594], [-0.04, 10.218, 19.678], [9.334, 4.335, 19.613], [4.285, 10.185, 23.282], [7.657, 8.18, 15.567], [6.212, 5.258, 15.73], [1.804, 4.765, 20.043], [5.958, 6.765, 19.412], [1.702, 1.436, 22.175], [9.538, 6.686, 23.278], [1.72, 8.623, 19.932], [5.583, 4.935, 23.651], [4.192, 7.544, 15.197], [4.286, 6.684, 23.281], [5.537, 3.184, 21.697], [5.792, 10.2, 19.438], [5.836, 7.273, 17.432], [7.928, 6.54, 18.525], [3.14, 8.435, 23.703], [9.536, 1.512, 19.259], [0.333, 1.436, 23.646], [6.796, 1.488, 20.044], [3.368, 9.878, 16.428], [10.168, 1.148, 15.155], [10.132, 1.549, 17.058], [2.813, 10.186, 21.891], [8.062, 10.186, 21.894], [5.581, 8.435, 23.656], [2.807, 3.038, 14.451], [4.224, 3.22, 19.546], [0.796, 10.413, 17.844], [5.718, 9.142, 16.044], [4.332, 8.616, 19.244], [9.105, 5.248, 16.287], [0.986, 6.917, 15.284], [4.063, 0.735, 18.998], [9.503, 8.533, 19.676], [4.864, 5.358, 10.943], [9.813, 2.76, 13.62], [0.633, 6.194, 12.861], [6.462, 10.207, 17.655], [8.774, 9.697, 14.18], [2.655, 4.69, 16.404], [4.333, 5.932, 16.6], [9.187, 2.054, 11.256], [6.802, 3.271, 15.998]]}, "run_times": ["melt and quench of 2 cells with the learned potential PET-MAD, 64 runs (162 atoms): 1,963 to 6,374 s each on 4 vCPUs (AMD EPYC, Intel Xeon).", "r²SCAN relaxation, 128 runs (162 atoms): 132 to 959 s each on 16 vCPUs (AMD EPYC, Intel Xeon).", "HSE06 single point, 4 runs (162 atoms): 443 to 1,154 s each on 16 vCPUs (AMD EPYC, Intel Xeon)."]}